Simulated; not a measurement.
{"formula": "V2Ru3Si2", "space_group": "R3m", "property": "magnetic ground state among collinear orders", "method": {"name": "r²SCAN", "program": "dft", "known_error": "On metals of V to Ni other than oxides and halides in our tests, it told rightly whether a magnet has a net moment or is an antiferromagnet in 82 of 96, made strong magnets' net moments 14% too large on average, and gave moments to 13 of 22 that have no magnetic order. Its competing phases and elements may have used any of our builds. Put on one zero, their energies agreed within 0.13 meV per atom in nine of ten, but about one magnetic run in fifty ended in another state."}, "caution": "Some of these results are doubtful; see the notes after them.", "values": {"magnetic_order": "none", "kind_of_order_is_decided_in_this_method": true, "net_moment_μB_per_formula_unit": 0.0}, "structure": {"cell": {"a": 4.103, "c": 19.985}, "sites": [["V", "3a", 0, 0, 0], ["V", "3a", 0, 0, 0.4884], ["Ru", "3a", 0, 0, 0.1198], ["Ru", "3a", 0, 0, 0.6185], ["Ru", "3a", 0, 0, 0.8696], ["Si", "3a", 0, 0, 0.2515], ["Si", "3a", 0, 0, 0.74]], "relaxed_in": "r²SCAN", "starting_structure": "a calculated one from the Open Quantum Materials Database"}, "ground_state": {"method": "r²SCAN", "program": "dft", "energy_above_hull_meV_per_atom": 49}, "notes_on_the_results": {"notes": ["No lower state came from starting with parallel spins.", "The ground state's bands, in r²SCAN, touch or overlap only slightly, and that functional can close a real gap."]}}